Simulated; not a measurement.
{"formula": "Sr2IrP", "space_group": "P2_1/m", "property": "plasma frequency and Fermi velocity", "method": {"name": "r²SCAN+rVV10", "program": "The DFT code and BoltzTraP2 26.3.1", "known_error": "In our tests on 28 metals, its plasma frequencies missed the measured ones by 13% in the median and were mostly too high, most of all in the magnets Fe and FeSn, at 1.7 and 2.6 times the measured."}, "notes": ["The sums over the Fermi surface are at 300 K, without spin–orbit coupling. The plasma frequency is Drude's, unscreened. All electrons are taken to have one mean free path λ, which isn't calculated. Correlations that make electrons heavier are left out."], "caution": "Some of these results are doubtful; see the notes after them.", "values": {"plasma_frequency_eV": 1.58, "rms_fermi_velocity_1e5_m_per_s": 2.94, "resistivity_times_mean_free_path_1e-16_ohm_m2": 63.9, "lowest_plasma_frequency_eV": 0.44, "highest_plasma_frequency_eV": 2.53, "resistivity_times_mean_free_path_along_best_axis_1e-16_ohm_m2": 25.7, "resistivity_times_mean_free_path_along_worst_axis_1e-16_ohm_m2": 645}, "structure": {"cell": {"a": 5.525, "b": 4.403, "c": 8.64, "beta": 99.78}, "sites": [["Sr", "2e", 0.2149, 0.25, 0.4208], ["Sr", "2e", 0.7322, 0.25, 0.9291], ["Ir", "2e", 0.1996, 0.25, 0.7653], ["P", "2e", 0.6906, 0.25, 0.2695]], "relaxed_in": "r²SCAN+rVV10", "starting_structure": "a calculated one from the Alexandria database"}, "ground_state": {"method": "r²SCAN+rVV10", "program": "dft", "energy_above_hull_meV_per_atom": 112, "magnetic_order": "none"}, "notes_on_the_results": {"notes": ["The plasma frequency is 2.53 eV along b, 0.94 at 12° from a and 0.44 at 12° from the normal to the ab plane, with a root mean square of 1.58. On their own k-mesh, these sums have 0.29 states per eV and atom at the Fermi level.", "The resistivity times λ is 25.7 × 10⁻¹⁶ Ω m² along b, 156 at 14° from a and 645 at 14° from the normal to the ab plane, with a harmonic mean of 63.9.", "A check of the slopes at some points suggests that the interpolation makes the plasma frequency about 4% too low."]}, "run_times": {"this_property": ["r²SCAN+rVV10 single point with band energies, 20 runs (8 atoms, 210 k-points): from 12 s (bands at 112 k-points) to 66 s (bands at 2,029 k-points) on 16 vCPUs (Intel Xeon), summing to 11 min.", "BoltzTraP2, band interpolation and Boltzmann transport, 4 runs (8 atoms, 4 bands): from 2 s (112 irreducible k-points) to 15 s (2,024 irreducible k-points) on 4 vCPUs, summing to 23 s.", "BoltzTraP2, band interpolation and Boltzmann transport, 2 runs (8 atoms, 4 bands): 70 s (5,805 irreducible k-points) and 14 min (16,238 irreducible k-points) on 32 vCPUs.", "Together these used 11 vCPU-hours."]}}